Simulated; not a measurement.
{"formula": "Cu2HgGeTe2Se2", "space_group": "Fmm2", "property": "plasma frequency and Fermi velocity", "method": {"name": "r²SCAN+rVV10", "program": "Our DFT code and BoltzTraP2 26.3.1", "known_error": "In our tests on 28 metals, its plasma frequencies missed the measured ones by 13% in the median and were mostly too high, most of all in the magnets Fe and FeSn, at 1.7 and 2.6 times the measured."}, "notes": ["BoltzTraP2 interpolated the bands from 498 irreducible k-points. The sums over the Fermi surface are at 300 K, without spin–orbit coupling. The plasma frequency is Drude's, unscreened. All electrons are taken to have one mean free path λ, which isn't calculated. Correlations that make electrons heavier are left out.", "The remaining notes are on the crystal's structure and ground state.", "r²SCAN+rVV10 puts Cu's and Ag's filled d levels too high, so such a compound's gap is typically 0.6 to 1.1 eV too narrow, and can close."], "caution": "Some of these results are doubtful; see the notes after them.", "values": {"plasma_frequency_eV": 0.58, "rms_fermi_velocity_1e5_m_per_s": 3.11, "resistivity_times_mean_free_path_1e-16_ohm_m2": 564, "lowest_plasma_frequency_eV": 0.48, "highest_plasma_frequency_eV": 0.63, "resistivity_times_mean_free_path_along_best_axis_1e-16_ohm_m2": 435, "resistivity_times_mean_free_path_along_worst_axis_1e-16_ohm_m2": 671}, "structure": {"cell": {"a": 8.471, "b": 8.433, "c": 11.419}, "sites": [["Cu", "8b", 0.25, 0.25, 0], ["Hg", "4a", 0, 0, 0.233], ["Ge", "4a", 0, 0, 0.7293], ["Te", "8d", 0.2344, 0, 0.8764], ["Se", "8c", 0, 0.2294, 0.6009]], "relaxed_in": "r²SCAN+rVV10", "starting_structure": "a calculated one from the Open Quantum Materials Database"}, "ground_state": {"method": "r²SCAN+rVV10", "program": "our DFT code", "energy_above_hull_meV_per_atom": 29, "magnetic_order": "none"}, "repeats": [{"of": "a sum over the Fermi surface", "report": ["Fermi surface at 300 K, on the structure that our DFT code relaxed, by BoltzTraP2 on VASP's bands in r²SCAN+rVV10 without spin–orbit coupling.", "The plasma frequency is 0.64 eV along b, 0.62 along a and 0.49 along c, with a root mean square of 0.59. The root-mean-square velocity is 3.13 × 10⁵ m/s. On its own k-mesh and at 300 K, this sum has 0.034 states per eV and atom at the Fermi level.", "With one mean free path for all electrons, the resistivity times that path is 423 × 10⁻¹⁶ Ω m² along b, 634 along a and 650 along c, with a harmonic mean of 547.", "Each run chooses its own uniform k-mesh, which here has 3,072 points, so part of any difference from another run may be the mesh's."], "run_times": {"this_calculation": ["BoltzTraP2, band interpolation and Boltzmann transport, 3 runs (8 atoms, 4 bands): from 2 s (79 irreducible k-points) to 5 s (498 irreducible k-points) on 4 vCPUs, summing to 9 s."]}}], "notes_on_the_results": {"notes": ["The plasma frequency is 0.63 eV along b, 0.61 along a and 0.48 along c, with a root mean square of 0.58. On their own k-mesh, these sums have 0.034 states per eV and atom at the Fermi level.", "The resistivity times λ is 435 × 10⁻¹⁶ Ω m² along b, 652 along a and 671 along c, with a harmonic mean of 564.", "In this method it has few carriers, whose number rests on a slight overlap of the bands, so these figures are only rough."]}, "run_times": {"this_property": ["Our DFT code, r²SCAN+rVV10 single point with band energies, 5 runs (8 atoms, 245 k-points): from 18 s (bands at 183 k-points) to 39 s (bands at 498 k-points) on 16 vCPUs (AMD EPYC), summing to 2.3 min.", "BoltzTraP2, band interpolation and Boltzmann transport, 3 runs (8 atoms, 4 bands): from 3 s (79 irreducible k-points) to 3 s (498 irreducible k-points) on 4 vCPUs (AMD EPYC), summing to 9 s.", "Together these used 37 vCPU-minutes."]}}